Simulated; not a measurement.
{"formula": "MoO3", "space_group": "Pnma", "property": "point defect", "of": {"defect": "Cr on Mo's site"}, "method": {"name": "DD-RSH-CAM supercell at one k-point, with the atoms relaxed from where r²SCAN+rVV10 left them after a search in PBEsol, and corrected for its size", "program": "VASP 6.6.1, with our DFT code for the band gap and the permittivities, and pydefect 0.10.1 for the correction", "known_error": "Only four levels of V to Ni in semiconductors were checked, which were 0.5 eV from measured ones on average and up to 1.2; those tests had no relaxation in the hybrid."}, "notes": ["Charges from +2 to −2 were calculated, in a supercell of 128 atoms whose images lie 10.7 Å apart. There, at one mean-value k-point, away from Γ, VASP relaxed 30 defect structures with PBEsol, and then, with r²SCAN+rVV10, the best at each charge that the defect held. A relaxation stops, often at its first step in the second functional, once it is predicted to gain under 4 meV more in the first or 8 meV in the second, and that gain is counted. One that runs out of steps may have up to 50 meV left. The size correction (after Kumagai and Oba) uses a static permittivity of 7 to 29 by axis.", "An electron that might trap itself beside it wasn't sought. Only the nearest neighbours are listed, so longer bonds may be left out.", "The remaining notes are on the crystal's structure and ground state.", "A real form can lie above another if it is made at high pressure or temperature. DFT can also misrank two forms, as r²SCAN puts rutile above anatase, and hcp Co above bcc.", "The gap in r²SCAN+rVV10 is typically 20 to 30% too narrow, by our tests."], "caution": "Some of these results are doubtful; see the notes after them.", "structure": {"cell": {"a": 13.767, "b": 3.677, "c": 3.906}, "sites": [["Mo", "4c", 0.105, 0.25, 0.0779], ["O", "4c", 0.0889, 0.25, 0.5206], ["O", "4c", 0.2256, 0.25, 0.0345], ["O", "4c", 0.4338, 0.25, 0.4999]], "relaxed_in": "r²SCAN+rVV10", "starting_structure": "a measured one from the Crystallography Open Database"}, "values": {"host_band_gap_eV": 4.67, "stable_charges": null, "transition_levels": [{"charges": "+1/-1", "above_valence_band_eV": null, "below_conduction_band_eV": null}, {"charges": "-1/-2", "above_valence_band_eV": 4.54, "below_conduction_band_eV": 0.14}]}, "ground_state": {"method": "r²SCAN+rVV10", "program": "our DFT code", "energy_above_hull_meV_per_atom": 24, "magnetic_order": "none"}, "notes_on_the_results": {"notes": ["VASP then relaxed the perfect cell and six of the defect's structures in DD-RSH-CAM, on the same lattice but without dispersion forces. The perfect cell's atoms moved by up to 0.11 Å, which gained 3.12 eV, and the defect's structures were given the same moves beforehand. The valence-band top is the perfect cell's highest level, moved by r²SCAN's step from its k-point to the true top. The gap of 4.67 eV is DD-RSH-CAM's by our DFT code on r²SCAN's structure, plus the 0.50 eV by which relaxing widened it at the cell's k-point. DD-RSH-CAM's share of exact exchange falls from 100% at short range to 20% at long range, which is the inverse of the crystal's electronic permittivity, and is half way between at 0.3 Å. Where a band edge is made of d levels whose shell isn't full, DD-RSH-CAM's gap can be far too wide: by 1 to 3 eV in the monoxides from MnO to NiO (Liu et al., 2020, J. Phys.: Condens. Matter 32, 015502). In our tests it is 0.7 eV too wide in TiO₂, whose shell is empty, and in LiCoO₂, whose cobalt has no moment, it is 6.5 eV where HSE06 gives 4.2.", "At a charge of 0 it was run only without spin, between two states that have spin. So a lower state there may have been missed, and the level that skips it isn't settled.", "With r²SCAN+rVV10, VASP also ran the states that are stable or nearly so in a larger supercell, of 256 atoms whose images lie 15.6 Å apart, but not every run there finished and came to rest. So they all keep the first cell's energies.", "As the Fermi level rises through the gap, the defect's charge seems to go from +1 to −1, then −2. (+1/−1) isn't settled, and came out 2.99 eV above the valence-band top and 1.68 eV below the conduction-band bottom. It takes more than one electron at once (negative U), and there the charge 0 lies 1.36 eV higher. (−1/−2) lies 4.54 eV above the valence-band top and 0.14 eV below the conduction-band bottom.", "Counting from the valence-band top, the study from r²SCAN+rVV10's energies, in HSE06's gap of 3.3 eV, has (+2/0) at 0.61 eV; (0/−1) at 2.37 eV. That puts (+2/0) 2.66 eV and (0/−1) 0.91 eV below HSE06's conduction-band bottom.", "At a charge of −1, with one unpaired electron and 94% of the atoms' spin on one Cr and one O, it has 5 O at 1.68 to 2.01 Å, where Mo had 4 O at 1.63 to 1.93 Å. At a charge of +1, with one unpaired electron and 59% of the atoms' spin on one Cr, it has 6 O at 1.74 to 2.01 Å, where Mo had 4 O at 1.63 to 1.93 Å, and lies 0.7 Å off the site, and one O atom has moved 1.1 Å off its site. At a charge of −2, it has 4 O at 1.53 to 1.99 Å, where Mo had 4 O at 1.63 to 1.93 Å.", "The defect's own relaxation in DD-RSH-CAM gained 0.91 eV at +2, 0.23 eV at +1, 0.03 eV at 0, 0.33 eV at −1 and 1.36 eV at −2.", "Where Cr has a partly filled d or f shell, its levels are less sure, since its starting structures and spins are r²SCAN's, and a hybrid too can misplace such a shell. That near the conduction-band bottom, and at so high a charge, (−1/−2) may not lie in the gap at all, given the error of the correction for the cell's size.", "In the study in r²SCAN, the last electron at a charge of −2 is bound hardly more deeply, if at all, than one that traps itself in the perfect crystal, which gains perhaps 0.24 eV with its self-interaction avoided. So it may belong or pass to the host, and that charge may not be stable.", "The remaining notes are on the crystal's structure and ground state.", "The crystal lies 24 meV per atom above another structure of this formula, in space group P2_1/c."]}, "run_times": {"this_property": ["Our DFT code, r²SCAN DFPT permittivity and Born charges with their ground state (16 atoms, 50 k-points, further k-points of its own for the field's response): 13 s on 16 vCPUs (AMD EPYC).", "Our DFT code, RPA@r²SCAN dielectric matrix at one q-point with its ground state (16 atoms, 4 k-points, 825 empty bands, 150 eV screening cutoff): 14 s on 16 vCPUs (AMD EPYC).", "Our DFT code, DD-RSH-CAM single point (16 atoms, 50 k-points): 38 s on 16 vCPUs (AMD EPYC).", "Our DFT code, DD-RSH-CAM's screened stand-in single point with band energies (16 atoms, 50 k-points, bands at 5 k-points): 81 s on 16 vCPUs (AMD EPYC).", "Our DFT code, r²SCAN single point, 2 runs (16 atoms): 12 s (50 k-points) and 14 s (196 k-points) on 4 vCPUs (Intel Xeon).", "Our DFT code, r²SCAN single point with band energies, 3 runs (16 atoms): from 7 s (50 k-points, bands at 8 k-points) to 12 s (120 k-points, bands at 4 k-points) on 4 vCPUs, summing to 29 s.", "Our DFT code, HSE06 single point with band energies (16 atoms, 50 k-points, bands at 5 k-points): 41 s on 16 vCPUs (AMD EPYC).", "Our DFT code, r²SCAN DFPT Γ-point phonons, permittivity and Born charges with their ground state (16 atoms, 50 k-points, further k-points of its own for the field's response): 2.6 min on 4 vCPUs (Intel Xeon Platinum 8488C).", "pydefect, finite-size charge corrections, 46 runs: 2 to 18 s each on 4 vCPUs, summing to 3.4 min.", "Its runs, timed or not, include those on the perfect crystal, and the semilocal search for the defect's structures."]}}